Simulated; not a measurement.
{"formula": "CuZnF4", "space_group": "C2/c", "property": "altermagnetism and spin splitting", "method": {"name": "r²SCAN+U (U = 3 eV on Cu)", "program": "dft", "known_error": "Its classing of a given order agreed with a second analysis for all 137 antiferromagnets in our tests, so it is as sure as the calculated order and structure."}, "notes": ["The remaining notes are on the crystal's structure and ground state.", "In our tests on five chlorides and bromides, the gap in r²SCAN with a U was up to 1.5 eV too narrow. We have tested no fluoride, whose gap may be several eV too narrow.", "r²SCAN+U can choose the wrong magnetic order, or give one to a crystal that really has none."], "values": {"is_altermagnet": false, "largest_spin_moment_within_a_sphere_μB": 0.8, "best_other_order_less_best_altermagnet_meV_per_magnetic_atom": -1.2}, "structure": {"cell": {"a": 10.909, "b": 5.51, "c": 4.904, "beta": 112.86}, "sites": [["Cu", "4c", 0.25, 0.25, 0], ["Zn", "4e", 0, 0.1983, 0.25], ["F", "8f", 0.1077, 0.1052, 0.6779], ["F", "8f", 0.1357, 0.3842, 0.1736]], "relaxed_in": "r²SCAN+U (U = 3 eV on Cu)", "starting_structure": "a calculated one from the Alexandria database"}, "ground_state": {"method": "r²SCAN+U", "program": "dft", "energy_above_hull_meV_per_atom": 34, "magnetic_order": "antiferromagnetic"}, "notes_on_the_results": {"notes": ["In the calculated order, spins are parallel out to 4.90 Å, and opposed in all of the Cu–Cu pairs at 5.04 Å and in none at 5.51 Å. The real crystal's pattern can be another.", "It isn't an altermagnet, since a translation takes one spin's atoms to the other's, which makes the two spins' bands the same at every k-point. Of the orders that were searched, the best altermagnet lies 1.2 meV per Cu higher. That compares the best order of each sort on the structure and k-points of the search's rougher runs, and so leaves out what each gains by relaxing."]}}